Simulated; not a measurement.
{"formula": "NiMoO4", "space_group": "P2/c", "property": "shifts of the vibrations at Γ with pressure", "method": {"name": "harmonic modes at Γ, from force constants by displacements in r²SCAN+U, in cells with 2% less and more volume, with the shape and atoms relaxed, in the same magnetic order", "program": "The DFT code, with our own scripts for the modes and their slopes", "known_error": "We haven't tested a magnet's slopes against measurement, but in 14 insulators without moments, half of 62 measured slopes, all under 10 cm⁻¹ per GPa, were met within 0.4."}, "notes": ["A Grüneisen parameter is −d ln ν/d ln V, and a slope is that times the frequency over the bulk modulus, both at zero pressure and 0 K.", "In our tests, two codes' Grüneisen parameters differed by up to 0.15 for lines above 170 cm⁻¹, and mostly by up to 0.4 for those from 90 to 150, and none under 90 was compared. For a line near 90 cm⁻¹ that pressure softens fast, they were −5.9 and −4.4.", "Polar modes are taken at their transverse frequencies.", "The cell's angles change too, so the axes' changes needn't add up to the volume's.", "Wavevectors q are in the reciprocal axes of the conventional cell.", "The remaining notes are on the crystal's structure and ground state.", "In our tests on oxides of divalent Mn or Ni, the gap in r²SCAN with a U was mostly too narrow, by up to 1.8 eV.", "r²SCAN+U can choose the wrong magnetic order, or give one to a crystal that really has none."], "caution": "Some of these results are doubtful; see the notes after them.", "values": {"highest_mode_slope_cm-1_per_GPa": 3.2, "highest_mode_gruneisen_parameter": 0.62, "least_gruneisen_parameter_of_modes_from_50_cm-1": -0.34, "modes": [{"frequency_cm-1": 109, "symmetry": "Bg", "allowed_in": "Raman", "gruneisen_parameter": 3.6, "slope_cm-1_per_GPa": 2.4, "kinetic_energy_and_motion": "Mo 72%"}, {"frequency_cm-1": 175, "symmetry": "Ag", "allowed_in": "Raman", "gruneisen_parameter": 0.92, "slope_cm-1_per_GPa": 1.0, "kinetic_energy_and_motion": "Ni 54%, Mo 36%"}, {"frequency_cm-1": 188, "symmetry": "Bg", "allowed_in": "Raman", "gruneisen_parameter": 2.08, "slope_cm-1_per_GPa": 2.4, "kinetic_energy_and_motion": "Ni 79%"}, {"frequency_cm-1": 195, "symmetry": "Bu", "allowed_in": "infrared", "gruneisen_parameter": 1.16, "slope_cm-1_per_GPa": 1.4, "kinetic_energy_and_motion": "O 47%, Ni 36%, Mo 17%"}, {"frequency_cm-1": 211, "symmetry": "Bg", "allowed_in": "Raman", "gruneisen_parameter": 0.86, "slope_cm-1_per_GPa": 1.1, "kinetic_energy_and_motion": "O 75%"}, {"frequency_cm-1": 219, "symmetry": "Bg", "allowed_in": "Raman", "gruneisen_parameter": 0.95, "slope_cm-1_per_GPa": 1.3, "kinetic_energy_and_motion": "Ni 60%, O 21%, Mo 19%"}, {"frequency_cm-1": 230, "symmetry": "Bu", "allowed_in": "infrared", "gruneisen_parameter": 1.45, "slope_cm-1_per_GPa": 2.0, "kinetic_energy_and_motion": "Ni 51%, O 25%, Mo 24%"}, {"frequency_cm-1": 236, "symmetry": "Au", "allowed_in": "infrared", "gruneisen_parameter": 2.55, "slope_cm-1_per_GPa": 3.6, "kinetic_energy_and_motion": "Ni 71%, Mo 21%"}, {"frequency_cm-1": 236, "symmetry": "Ag", "allowed_in": "Raman", "gruneisen_parameter": 2.64, "slope_cm-1_per_GPa": 3.8, "kinetic_energy_and_motion": "Ni 42%, Mo 39%, O 19%"}, {"frequency_cm-1": 254, "symmetry": "Bu", "allowed_in": "infrared", "gruneisen_parameter": 1.42, "slope_cm-1_per_GPa": 2.2, "kinetic_energy_and_motion": "O 63%, Ni 20%, Mo 17%"}, {"frequency_cm-1": 278, "symmetry": "Bu", "allowed_in": "infrared", "gruneisen_parameter": -0.34, "slope_cm-1_per_GPa": -0.6, "kinetic_energy_and_motion": "O 85%"}, {"frequency_cm-1": 304, "symmetry": "Ag", "allowed_in": "Raman", "gruneisen_parameter": 0.79, "slope_cm-1_per_GPa": 1.4, "kinetic_energy_and_motion": "O 91%"}, {"frequency_cm-1": 316, "symmetry": "Bu", "allowed_in": "infrared", "gruneisen_parameter": 2.14, "slope_cm-1_per_GPa": 4.1, "kinetic_energy_and_motion": "O 63%, Ni 29%"}, {"frequency_cm-1": 318, "symmetry": "Bg", "allowed_in": "Raman", "gruneisen_parameter": 1.14, "slope_cm-1_per_GPa": 2.2, "kinetic_energy_and_motion": "O 74%, Mo 17%"}, {"frequency_cm-1": 327, "symmetry": "Au", "allowed_in": "infrared", "gruneisen_parameter": 0.3, "slope_cm-1_per_GPa": 0.6, "kinetic_energy_and_motion": "O 95%"}, {"frequency_cm-1": 334, "symmetry": "Bg", "allowed_in": "Raman", "gruneisen_parameter": 1.37, "slope_cm-1_per_GPa": 2.8, "kinetic_energy_and_motion": "O 54%, Mo 24%, Ni 21%"}, {"frequency_cm-1": 354, "symmetry": "Au", "allowed_in": "infrared", "gruneisen_parameter": 0.55, "slope_cm-1_per_GPa": 1.2, "kinetic_energy_and_motion": "O 84%, Mo 16%"}, {"frequency_cm-1": 366, "symmetry": "Ag", "allowed_in": "Raman", "gruneisen_parameter": 1.3, "slope_cm-1_per_GPa": 2.9, "kinetic_energy_and_motion": "O 98%"}, {"frequency_cm-1": 392, "symmetry": "Bg", "allowed_in": "Raman", "gruneisen_parameter": 1.4, "slope_cm-1_per_GPa": 3.3, "kinetic_energy_and_motion": "O 81%"}, {"frequency_cm-1": 414, "symmetry": "Ag", "allowed_in": "Raman", "gruneisen_parameter": 0.6, "slope_cm-1_per_GPa": 1.5, "kinetic_energy_and_motion": "O 97%"}, {"frequency_cm-1": 434, "symmetry": "Au", "allowed_in": "infrared", "gruneisen_parameter": 1.25, "slope_cm-1_per_GPa": 3.3, "kinetic_energy_and_motion": "O 99%"}, {"frequency_cm-1": 441, "symmetry": "Bu", "allowed_in": "infrared", "gruneisen_parameter": 1.91, "slope_cm-1_per_GPa": 5.1, "kinetic_energy_and_motion": "O 96%"}, {"frequency_cm-1": 494, "symmetry": "Bg", "allowed_in": "Raman", "gruneisen_parameter": 1.09, "slope_cm-1_per_GPa": 3.2, "kinetic_energy_and_motion": "O 95%"}, {"frequency_cm-1": 498, "symmetry": "Au", "allowed_in": "infrared", "gruneisen_parameter": 1.53, "slope_cm-1_per_GPa": 4.6, "kinetic_energy_and_motion": "O 95%"}, {"frequency_cm-1": 528, "symmetry": "Ag", "allowed_in": "Raman", "gruneisen_parameter": 1.2, "slope_cm-1_per_GPa": 3.8, "kinetic_energy_and_motion": "O 99%"}, {"frequency_cm-1": 560, "symmetry": "Bu", "allowed_in": "infrared", "gruneisen_parameter": 0.87, "slope_cm-1_per_GPa": 3.0, "kinetic_energy_and_motion": "O 81%, Mo 19%; stretches Mo–O"}, {"frequency_cm-1": 648, "symmetry": "Bg", "allowed_in": "Raman", "gruneisen_parameter": 1.16, "slope_cm-1_per_GPa": 4.5, "kinetic_energy_and_motion": "O 95%; stretches Mo–O"}, {"frequency_cm-1": 654, "symmetry": "Au", "allowed_in": "infrared", "gruneisen_parameter": 0.95, "slope_cm-1_per_GPa": 3.8, "kinetic_energy_and_motion": "O 92%; stretches Mo–O"}, {"frequency_cm-1": 689, "symmetry": "Ag", "allowed_in": "Raman", "gruneisen_parameter": 0.73, "slope_cm-1_per_GPa": 3.0, "kinetic_energy_and_motion": "O 93%; stretches Mo–O"}, {"frequency_cm-1": 732, "symmetry": "Bu", "allowed_in": "infrared", "gruneisen_parameter": 0.82, "slope_cm-1_per_GPa": 3.6, "kinetic_energy_and_motion": "O 80%, Mo 19%; stretches Mo–O"}, {"frequency_cm-1": 758, "symmetry": "Bg", "allowed_in": "Raman", "gruneisen_parameter": 0.98, "slope_cm-1_per_GPa": 4.5, "kinetic_energy_and_motion": "O 84%, Mo 16%; stretches Mo–O"}, {"frequency_cm-1": 824, "symmetry": "Au", "allowed_in": "infrared", "gruneisen_parameter": 0.63, "slope_cm-1_per_GPa": 3.1, "kinetic_energy_and_motion": "O 99%; stretches Mo–O"}, {"frequency_cm-1": 864, "symmetry": "Ag", "allowed_in": "Raman", "gruneisen_parameter": 0.62, "slope_cm-1_per_GPa": 3.2, "kinetic_energy_and_motion": "O 93%; stretches Mo–O"}], "bulk_modulus_GPa": 165, "percent_change_of_axes_for_1_percent_of_volume": {"a": 0.38, "b": 0.36, "c": 0.26}}, "structure": {"cell": {"a": 4.603, "b": 5.687, "c": 4.871, "beta": 90.77}, "sites": [["Ni", "2e", 0, 0.1611, 0.25], ["Mo", "2f", 0.5, 0.6862, 0.25], ["O", "4g", 0.2425, 0.122, 0.9056], ["O", "4g", 0.2798, 0.3922, 0.4341]], "relaxed_in": "r²SCAN+U (U = 2.4 eV on Ni and 2.7 eV on Mo)", "starting_structure": "a calculated one from the Materials Project"}, "ground_state": {"method": "r²SCAN+U", "program": "dft", "energy_above_hull_meV_per_atom": 0, "magnetic_order": "antiferromagnetic"}, "notes_on_the_results": {"notes": ["Its harmonic spectrum, by frozen waves, leaves it unsettled whether any mode is imaginary. The lowest came out at 6i cm⁻¹ at q = (0, 1/2, 0)."]}, "run_times": {"this_property": ["r²SCAN+U relaxation in a fixed cell, 7 runs (24 atoms, 150 k-points, spin-polarised): from 31 s (1 step) to 77 s (6 steps) on 16 vCPUs, summing to 6.4 min.", "r²SCAN+U finite-difference Γ-point phonons with their ground state, 3 runs (24 atoms, 75 k-points, spin-polarised): 27 to 28 min each on 16 vCPUs (AMD EPYC), summing to 83 min.", "Together these used 24 vCPU-hours."]}}